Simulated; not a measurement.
{"formula": "LaNiCu2", "space_group": "Cmcm", "property": "plasma frequency and Fermi velocity", "method": {"name": "r²SCAN", "program": "The DFT code and BoltzTraP2 26.3.1", "known_error": "In our tests on 28 metals, its plasma frequencies missed the measured ones by 13% in the median and were mostly too high, most of all in the magnets Fe and FeSn, at 1.7 and 2.6 times the measured."}, "notes": ["BoltzTraP2 interpolated the bands from 642 irreducible k-points. The sums over the Fermi surface are at 300 K, without spin–orbit coupling. The plasma frequency is Drude's, unscreened. All electrons are taken to have one mean free path λ, which isn't calculated. Correlations that make electrons heavier are left out."], "caution": "The crystal's structure or ground state is in some doubt; see the notes after the results.", "structure": {"cell": {"a": 4.04, "b": 9.778, "c": 6.998}, "sites": [["La", "4c", 0, 0.0599, 0.25], ["Ni", "4c", 0, 0.7884, 0.25], ["Cu", "8f", 0, 0.3295, 0.0621]], "relaxed_in": "r²SCAN", "starting_structure": "a calculated one from the Alexandria database"}, "values": {"plasma_frequency_eV": 3.71, "rms_fermi_velocity_1e5_m_per_s": 4.27, "resistivity_times_mean_free_path_1e-16_ohm_m2": 16.3, "lowest_plasma_frequency_eV": 2.74, "highest_plasma_frequency_eV": 4.39, "resistivity_times_mean_free_path_along_best_axis_1e-16_ohm_m2": 12.1, "resistivity_times_mean_free_path_along_worst_axis_1e-16_ohm_m2": 25.9}, "ground_state": {"method": "r²SCAN", "program": "dft", "energy_above_hull_meV_per_atom": 31, "magnetic_order": "none"}, "notes_on_the_results": {"notes": ["The plasma frequency is 4.39 eV along a, 3.80 along c and 2.74 along b, with a root mean square of 3.71. On their own k-mesh, these sums have 0.50 states per eV and atom at the Fermi level.", "The resistivity times λ is 12.1 × 10⁻¹⁶ Ω m² along a, 16.0 along c and 25.9 along b, with a harmonic mean of 16.3.", "The remaining notes are on the crystal's structure and ground state.", "Another structure of this formula, one from Alexandria in space group P-1, lies 9 meV per atom below the crystal."]}, "run_times": {"this_property": ["r²SCAN single point with band energies (8 atoms, 320 k-points, bands at 102 k-points): 35 s on 4 vCPUs (Intel Xeon).", "r²SCAN single point with band energies, 4 runs (8 atoms, 320 k-points): from 22 s (bands at 264 k-points) to 23 s (bands at 320 k-points) on 16 vCPUs (Intel Xeon), summing to 90 s.", "BoltzTraP2, band interpolation and Boltzmann transport, 3 runs (8 atoms, 6 bands): from 5 s (102 irreducible k-points) to 7 s (642 irreducible k-points) on 4 vCPUs (AMD EPYC), summing to 17 s.", "Together these used 27 vCPU-minutes."]}}